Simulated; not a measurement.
{"material": "amorphous W₅₀B₄₀Ta₁₀", "nominal_atomic_percent": {"B": 40.0, "Ta": 10.0, "W": 50.0}, "how_its_cells_were_made": "The learned potential PET-MAD-S 1.6 cooled 6 melts of about 100 atoms (starting temperature 4500 K) at 120 K/ps, with its pressure corrected to DFT's, to 45% of their starting temperature, and then to 300 K in a few ps. VASP, in r²SCAN at one k-point, without spin, then relaxed each glass's atoms and volume at 0 K. So fast a quench leaves more disorder than a real glass has, and the composition may really crystallise or unmix.", "cells": 6, "density": {"method": "The volume that VASP's r²SCAN gave after the learned potential's quench.", "known_error": "Against 31 measured amorphous metals it was 3% high on average, and its root-mean-square error in a change was 9%.", "g_per_cm3": 15.4}, "resistivity": {"method": "Calculated by the Kubo–Greenwood formula, in r²SCAN without spin, by our plane-wave PAW DFT code, at 500 eV on a shifted 3×3×3 mesh. The formula's delta function is broadened to a half-width of 0.1 eV at 1/e of its height. The cells' conductivities are averaged over the axes and then over the cells. The structure is VASP's relaxed one, with no thermal motion, so the temperature enters only by the Fermi function. Spin–orbit coupling, localisation beyond the cell, and a real sample's impurities, voids and surfaces are left out.", "known_error": "It narrowly missed our bar on 93 measured amorphous metals with under 40% of Mn, Fe and Co. It was about 10% low on average, and the root-mean-square error of the logarithm was 26% (32% among films), against 53% for one constant. By a split made afterwards, the 71 that are based on transition metals give 21% against 28%, with 83% of clearly different pairs in the right order, where our bar is 85%. All ten that measure over 300 µΩ cm came out at 0.4 to 0.7 of that. Only one of the 93 held nitrogen, and none was a boride or phosphide of an early transition metal.", "numerical_tests": "In tests on other cells, a 4×4×4 mesh moved seven resistivities by −2 to +7%. In PBEsol, 200 atoms moved three glasses' by about 1%, and raised a better conductor's by 19%. Our own sum on VASP's matrix elements agreed within 3% in three cells, in r²SCAN and PBEsol.", "cautions": ["Some of these results are doubtful; see the notes after them."], "at_300_k_microohm_cm": 171.0, "its_standard_error_over_the_cells": 10.0, "by_cell_microohm_cm": {"1": 178.0, "2": 159.0, "3": 212.0, "4": 162.0, "5": 197.0, "6": 141.0}, "at_other_broadenings_microohm_cm": {"0.05 eV": 192.0, "0.2 eV": 168.0, "0.4 eV": 161.0}, "notes_on_the_results": {"cautions": ["In cells 1, 3 and 5, the program found no broadening at which the conductivity is level at 300 K.", "Among the checked alloys that were calculated at 100 to 200 µΩ cm, one constant did as well as this method (22%), so a small difference from another such alloy may not be real."]}}, "thermal_conductivity": {"method": "The electrons' part is from the same Kubo–Greenwood sums, in r²SCAN without spin, by our plane-wave PAW DFT code. The vibrations' part is by the harmonic theory of Allen and Feldman, in r²SCAN without spin, by our plane-wave PAW DFT code. That relaxed the atoms of cells 1 and 2 again, and found the force constants by perturbation theory, at 500 eV and Γ with the levels smeared by 0.2 eV. They were interpolated to 4×4×4 wavevectors, and the theory's delta function was given a standard deviation of 0.61 to 0.62 meV. The structure is frozen at every temperature. Anharmonicity and the long free paths of sound waves are left out.", "known_error": "It failed our check on 17 totals from laboratories, with a root-mean-square error of the logarithm of 44%, against 42% for a guess from one resistivity for all. Without one paper's three Fe–Sn films, whose values are indirect, those are 27 and 39%. By a split made afterwards, the seven non-magnetic ones, all bulk glasses of Zr or Pd, give 9 and 15%, but are too few to judge by. The electrons' part has the resistivity's error. In five non-magnetic glasses the vibrations' part was 0.4 to 0.8 of what the measured total leaves after the Wiedemann–Franz law. Only room temperature was compared.", "total_at_300_k_w_per_m_k": 4.73, "electrons_part_at_300_k_w_per_m_k": 4.22, "their_lorenz_number_v2_per_k2": 2.41e-08, "vibrations_part_at_300_k_w_per_m_k": 0.51, "total_by_temperature_w_per_m_k": {"100 K": 1.84, "150 K": 2.6, "200 K": 3.32, "250 K": 4.03, "300 K": 4.73, "400 K": 6.15, "500 K": 7.59, "600 K": 9.06}}, "thermopower": {"method": "The same Kubo–Greenwood sums, in r²SCAN without spin, by our plane-wave PAW DFT code.", "known_error": "It isn't converged in the mesh or the broadening, and halving or doubling that flipped its sign in about a third of 270 alloys. In three papers' nine glasses, eight of them based on Ca or Ga, its sign was right, and its root-mean-square error was 4 µV/K, against 6 for guessing zero. It didn't follow their changes with composition.", "at_300_k_microvolt_per_k": -2.6, "its_standard_error_over_the_cells": 2.0, "at_other_broadenings_microvolt_per_k": {"0.05 eV": -0.5, "0.2 eV": -3.6}}, "density_of_states": {"method": "Our sums over the same levels, in r²SCAN without spin, by our plane-wave PAW DFT code, each broadened by exp(−x²/s²) with s = 0.15 eV, and counting both spins.", "known_error": "It wasn't checked against measurements. A measured Sommerfeld coefficient is larger than the bare one, by the electrons' coupling to vibrations and spins.", "at_the_fermi_level_per_ev_and_atom": 0.39, "bare_sommerfeld_coefficient_mj_per_k2_and_mole_of_atoms": 0.93, "by_depth_below_the_fermi_level_per_ev_and_atom": {"0.5 eV": 0.42, "1 eV": 0.48, "1.5 eV": 0.55, "2 eV": 0.63, "2.5 eV": 0.7, "3 eV": 0.76, "3.5 eV": 0.75, "4 eV": 0.73, "4.5 eV": 0.66, "5 eV": 0.52, "5.5 eV": 0.42, "6 eV": 0.36, "6.5 eV": 0.32, "7 eV": 0.27, "7.5 eV": 0.2, "8 eV": 0.2}}, "thermodynamics": {"method": "Our harmonic sums over the modes of cells 1 and 2, in r²SCAN without spin, by our plane-wave PAW DFT code, at constant volume and with no part for electrons or spins.", "known_error": "They weren't checked against measurements. They leave out anharmonicity, expansion, the glass transition and the configurational entropy.", "heat_capacity_j_per_g_k": {"100 K": 0.0969, "150 K": 0.126, "200 K": 0.147, "250 K": 0.162, "300 K": 0.174, "400 K": 0.189, "500 K": 0.198, "600 K": 0.204}, "vibrational_entropy_at_300_k_j_per_k_and_mole_of_atoms": 25.0, "zero_point_energy_mev_per_atom": 58.5}, "run_times": ["r²SCAN ground state and Kubo–Greenwood sums in our DFT code, 6 runs (100 atoms): 124 to 154 s each on 16 vCPUs (AMD EPYC).", "r²SCAN relaxation, perturbation theory and Allen–Feldman sums in our DFT code, 2 runs (100 atoms): 456 to 468 s each on 16 vCPUs (AMD EPYC)."]}